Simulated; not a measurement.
{"formula": "In3Te2Se", "space_group": "I4/mmm", "property": "lattice thermal conductivity", "of": {"temperature_K": 600}, "method": {"name": "the phonons' Boltzmann equation with three-phonon, four-phonon and isotope scattering but none by electrons, and wave-like tunnelling between branches, on forces from r²SCAN+rVV10", "program": "The DFT code, phono3py 4.13 and FourPhonon 1.3, with our own scripts for the force constants", "known_error": "In our tests near 300 K, some in PBEsol, crystals that were too anharmonic for this method or had imaginary modes came out at 0.3 to 4 times the measured value."}, "notes": ["Te and Se are ordered here on sites with like surroundings, over which a real sample may mix them at random. The conductivity is the ordered model's. Scattering by disorder is left out, so the disordered alloy's may be several times lower, above all where it mixes unlike masses.", "An element's sites are numbered in the order in which the structure lists them.", "The supercells' electrons are smeared by 0.2 eV, which weakens any anomaly that comes from the Fermi surface.", "Wavevectors q are in the reciprocal axes of the conventional cell.", "The values leave out spin–orbit coupling."], "caution": "Some of these results are doubtful; see the notes after them.", "structure": {"cell": {"a": 4.292, "c": 18.31}, "sites": [["In", "2a", 0, 0, 0], ["In", "4e", 0, 0, 0.3425], ["Te", "4e", 0, 0, 0.1672], ["Se", "2b", 0, 0, 0.5]], "relaxed_in": "r²SCAN+rVV10", "starting_structure": "a calculated one from the Alexandria database"}, "values": {"conductivity_W_per_m_K": null}, "ground_state": {"method": "r²SCAN+rVV10", "program": "dft", "energy_above_hull_meV_per_atom": 76, "magnetic_order": "none"}, "notes_on_the_results": {"notes": ["The conductivity isn't settled, since in displacements as large as thermal motion's at 600 K the cubic forces are 39.7% of the harmonic ones, and we trust force constants of the lattice at rest only up to 30%. The fitted force constants give no imaginary phonon.", "Its phonons' widths are on average 35.5% of their frequencies, counting none as over 100%, where we trust this perturbation theory only up to 8%. Without four-phonon scattering, whose calculated rates are unsure once they are so high, the mean width would be 17.8%. The solution itself came to 0.48 W/(m K), as a mean over directions. That and the figures below may be far off, and count as no values. In our tests, crystals that were too anharmonic mostly came out at 0.4 to 0.9 times their measured conductivities, but CuI at 4 times. The force constants were fitted to the forces in 108 randomly displaced supercells, without the long-range forces of Born charges, which need a gap.", "By direction, the solution came to 0.53 W/(m K) in the plane of a and b, and 0.36 along c.", "In r²SCAN+rVV10 the crystal has no gap, or one of under 0.1 eV. Heat that electrons carry, which is most of a good metal's, is left out, and so is their scattering of phonons. In our test, InAs, InSb and black phosphorus, whose calculated gaps are under 0.1 eV, came within 13% of their measured conductivities. Cu, TiC and θ-TaN came within 15% of the lattice's part in published calculations that have that scattering, but W was 4 times as high. Al was about 2 to 3.5 times as high as published even without it. TiN, HfN, TaC and NbC, which were checked for their high values, were 4 to 9 times as high as published lattice parts.", "The heat capacity is 1.47 MJ/(m³ K). In displacements as large as classical thermal motion's, the cubic forces are 40% of the harmonic ones. The strongest bonds set that figure, which says little of a loosely held atom. Over all the modes, most of which carry little heat, the phonons' widths are on average 35.5% of their frequencies, and would be 17.8% without four-phonon scattering. Four-phonon collisions make 39% of the scattering of those that carry the heat.", "Half of the heat is carried by phonons below 48 cm⁻¹, and nine tenths below 100, in a spectrum that reaches 137. Half is carried by free paths of over 1.5 nm, in modes that hold 2.9% of the heat capacity. Half is carried by phonons that are faster than 1.5 km/s, and half by those that live longer than 0.82 ps. These medians follow whichever modes still carry the heat, so more scattering can raise them.", "By frequency, in steps of 20 cm⁻¹ from zero, the shares of the heat are 30, 15, 13, 21, 11 and 7%, with 3% above 120. By branch, counted from the lowest at each wavevector, the first 6 carry 29, 13, 5, 3, 4 and 8%, and the other 12 together 37%.", "These are the 8 modes with the largest shares of the heat on this mesh of 1,734 wavevectors, each with its number of equivalent wavevectors, its frequency, speed and lifetime, and their joint share: branch 1 at q = (1/17, 0, 0), ×4, 6 cm⁻¹, 1.3 km/s, 93 ps, 4.6%; branch 1 at q = (0, 0, 1/3), ×2, 10 cm⁻¹, 1.6 km/s, 63 ps, 3.4%; branch 2 at q = (0, 0, 1/3), ×2, 10 cm⁻¹, 1.6 km/s, 63 ps, 3.4%; branch 1 at q = (1/17, 1/17, 0), ×4, 8 cm⁻¹, 1.3 km/s, 52 ps, 2.5%; branch 1 at q = (2/17, 1/17, 0), ×8, 13 cm⁻¹, 1.4 km/s, 24 ps, 2.2%; branch 1 at q = (1/17, 1/17, 1/3), ×8, 13 cm⁻¹, 1.5 km/s, 16 ps, 1.9%; branch 3 at q = (1/17, 0, 0), ×4, 15 cm⁻¹, 3.2 km/s, 4.9 ps, 1.5%; branch 1 at q = (2/17, 0, 0), ×4, 12 cm⁻¹, 1.4 km/s, 26 ps, 1.2%. The modes nearest Γ also stand for the longer waves that the mesh misses, so their shares, and those of the lowest frequencies, depend on the mesh. The four-phonon rates are sampled at random, so the lifetime and share of a mode that is scattered mostly that way can be far off.", "It would be 65% higher without four-phonon scattering, the same with one isotope of each element, and the same by relaxation times, which treat every collision as resisting the flow. Tunnelling between modes gives 36% of it, or 0.17 W/(m K), which is left out of the shares of the heat above. Our own correction for the longest sound waves, which phono3py's mesh samples poorly, gives 6% of the conductivity. In grains of 100 nm, whose walls scatter every phonon, it is 0.44 W/(m K), or 92% as much. That includes 0.17 W/(m K) of tunnelling, which was calculated again with the walls' scattering added to the modes' widths. Of the heat in those grains, tunnelling aside, half is carried below 57 cm⁻¹ and nine tenths below 103, and the lowest three branches carry 41%. With tunnelling, the conductivity within such a grain is 0.50 W/(m K) along a, 0.50 along b and 0.31 along c. Tunnelling isn't calculated again for the mean values without four-phonon scattering and with one isotope of each element, but is held at 0.17 W/(m K).", "By the fitted force constants, the lowest optical mode at Γ is 35 cm⁻¹, moving the atoms mostly perpendicular to c, with 86% of its kinetic energy on In (76% on In1) and 13% on Te; and the lowest mode of the waves that double the cell, at the zone-boundary point q = (0, 0, 1), is 26 cm⁻¹, moving the atoms mostly perpendicular to c, with 62% of its kinetic energy on In (34% on In1 and 28% on In2), 23% on Te and 15% on Se. Under 40 cm⁻¹ the fit can be off by tens of cm⁻¹, and can hide a weak instability. A mode can be low because its atoms are heavy, so these shares needn't show which atom is held most loosely.", "At 600 K its phonons are strongly damped. Heat then also shifts their frequencies, which is left out, and can change the value by a third or more.", "A separate calculation of its harmonic spectrum, by frozen waves, found no imaginary mode at its own wavevectors.", "The remaining notes are on the crystal's structure and ground state.", "The crystal's relaxation began in space group Cmcm with 12 atoms in the primitive cell, and ended within 0.03 Å of the higher symmetry of space group I4/mmm."]}, "run_times": {"this_property": ["Drawing of randomly displaced supercells: 1 s on 4 vCPUs (Intel Xeon).", "r²SCAN+rVV10 single point, 112 runs: from 14 s (18 atoms, 36 k-points) to 55 s (30 atoms, 4×4×4 k-mesh) on 16 vCPUs, summing to 64 min.", "phono3py and FourPhonon, phonon Boltzmann transport with three-phonon scattering and randomly sampled four-phonon processes, after a fit of force constants to given forces (6 atoms, 1,734 three-phonon q-points): 3.7 min on 16 vCPUs (AMD EPYC).", "Together these used 18 vCPU-hours."]}}